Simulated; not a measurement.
{"formula": "Sc3TiGa12", "space_group": "P4/mmm", "property": "orbital make-up of the electronic states", "method": {"name": "r²SCAN, with Löwdin's projections of the states", "program": "our DFT code", "known_error": "In our tests on 61 crystals, our DFT code and VASP agreed within 0.05 eV on a centre and 1 point on a share nine times in ten, but another choice of orbitals often changes a share by 10 to 60% of itself, and typically moves a centre by 0.1 eV, or by 0.3 for an early metal's d and 0.7 for a metal's p."}, "notes": ["Our DFT code projects the states on free atoms' orbitals, made orthogonal by Löwdin's method, and our own script averages over energy, so counts and shares are approximate.", "A shell's centre is the mean energy of the middle 80% of its filled states, over all its element's atoms, and its marks are the means around their 10% and 90% points. Its count includes its share of the bonds, so a formally empty shell has one too.", "Energies are from the Fermi level, and states are counted down to −17 eV. A shell may have gaps between its marks, so its centre is a mean and needn't be a level. Weight in a distant band can pull a mark far out, and the centre too.", "Densities of states are of both spins, and are converged to about 5%, except beside narrow peaks and in dips. Those at the Fermi level are averaged over about 0.1 eV, so beside a steep edge they take in its tail.", "The rest of the states lies in shells that aren't named, such as most elements' outer s, or in no orbital, as between the atoms. Most metals' empty p shells aren't projected on, so their neighbours' counts and shares take in part of that weight.", "The d shell of Sc is wide enough to take in part of the neighbours' states, so its weight in the filled states and at the Fermi level can be too high."], "values": {"filled_shells": {"Sc 3d": {"electrons_per_atom": 2.1, "centre_eV": -2.37, "lower_mark_eV": -6.4, "upper_mark_eV": -0.4}, "Ti 3d": {"electrons_per_atom": 3.1, "centre_eV": -2.08, "lower_mark_eV": -5.6, "upper_mark_eV": -0.3}, "Ga 4s": {"electrons_per_atom": 1.1, "centre_eV": -6.6, "lower_mark_eV": -10.4, "upper_mark_eV": -2.2}, "Ga 4p": {"electrons_per_atom": 2.1, "centre_eV": -4.08, "lower_mark_eV": -9.0, "upper_mark_eV": -1.1}}, "states_at_the_fermi_level_per_eV_per_atom": 0.4, "mean_states_per_eV_per_atom_in_ranges_from_the_fermi_level": {"−1.5 to 0 eV": 0.34, "−0.3 to 0 eV": 0.39, "0 to 0.3 eV": 0.34, "0 to 1.5 eV": 0.5}, "shares_at_the_fermi_level_percent": {"Ga 4p": 38, "Sc 3d": 22, "Ga 4s": 21, "Ti 3d": 15, "the rest": 4}, "states_at_the_fermi_level_per_eV_per_atom_of_its_element": {"Sc 3d": 0.47, "Ti 3d": 0.97, "Ga 4s": 0.11, "Ga 4p": 0.2}}, "structure": {"cell": {"a": 4.043, "c": 16.14}, "sites": [["Sc", "1a", 0, 0, 0], ["Sc", "2g", 0, 0, 0.2543], ["Ti", "1b", 0, 0, 0.5], ["Ga", "1c", 0.5, 0.5, 0], ["Ga", "1d", 0.5, 0.5, 0.5], ["Ga", "2h", 0.5, 0.5, 0.2527], ["Ga", "4i", 0, 0.5, 0.1266], ["Ga", "4i", 0, 0.5, 0.3799]], "relaxed_in": "r²SCAN", "starting_structure": "a calculated one from the Alexandria database"}, "ground_state": {"method": "r²SCAN", "program": "our DFT code", "energy_above_hull_meV_per_atom": 16, "magnetic_order": "none"}, "notes_on_the_results": {"notes": ["Within 1.5 eV of the Fermi level the density of states, per eV and atom and averaged over about 0.1 eV, is highest (0.70) at +1.05 eV. Within 1.5 eV of the Fermi level it is lowest (0.28) at −1.00 eV."]}, "run_times": {"this_property": ["Our DFT code, r²SCAN single point with density of states (16 atoms, 243 k-points, 1,024-point k-mesh for the density of states): 25 s on 16 vCPUs (AMD EPYC)."]}}